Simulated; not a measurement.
{"step": "Rh(MeCp)(chd)* → Rh(MeCp)* + chd*", "covered_by": "(MeCp)*, 2 in the cell, or 1.3 a nm²", "abbreviations": {"MeCp": "methylcyclopentadienyl, C6H7", "chd": "1,3-cyclohexadiene, C6H8"}, "face": "Rh(111)", "about": "Part of a network of reactions for the thermal atomic layer deposition of Rh on itself. The slab was cut from the crystal at rev-vdW-DF2's lattice (a = 3.811 Å), and is 6.6 Å thick, with its lowest 50% of atoms held. In rev-vdW-DF2's tests of this slab with Cl, CO and an adatom, a finer k-mesh than the energies' moved an energy of adsorption by up to 0.01 eV (0.6%), a wider cell (where the site was the same) by 0.04 eV (2.1%), and more held layers by 0.06 eV (3.0%), where the percentages are of those energies' mean size. The clean slab has no moment in rev-vdW-DF2, but r²SCAN+rVV10 has a magnetic state that is 3 meV an atom lower, which isn't used.", "method": "Plane-wave PAW DFT in our DFT code. rev-vdW-DF2 made the structures and vibrations, from starts that learned potentials proposed, and r²SCAN+rVV10, optB88-vdW and RPBE are single points on those structures. optB88-vdW is close kin to rev-vdW-DF2, so their agreement shows little. RPBE has no dispersion, so it binds large fragments too weakly, to the slab and to each other. A star marks what is adsorbed. Energies are electronic, with no zero-point energy unless they say so. PET-MAD ran with D3 dispersion. The slab is Rh100, with its lowest 50 atoms held, in a cell of 1.57 nm² by 27.5 Å, with a dipole correction. Its k-mesh is 2×2 shifted for structures and 3×3 for energies, which are extrapolated from a Gaussian smearing of 0.2 eV. Each energy had a search for lower electronic states. rev-vdW-DF2's also tested for a magnet, and the other methods have spin only where it found one. In a bond or a structure the slab's atoms are marked (s) and the layer's (l), and z is from the slab's highest atom under the layer alone. Atoms count as bonded within 1.22 times the sum of their covalent radii plus 0.1 Å, and hollows of different stacking aren't told apart. Wavenumbers are with the slab held still, so by the reduced mass the stretch of a bond to one of its atoms is too low, by up to about half where that atom is much the lighter. The layer is held still too, so the stretch of a heavy atom's bond to one of its light atoms can be several times too low. The layer's copies are spectators, and whatever the equation names is added to them. Every structure has that same count, which stay whole on the slab but are arranged anew, and its energy is taken against the layer alone, as its own search arranged it, which needn't be the lowest way. What is added can squeeze the spectators into the rest of a small cell, which can cost more than on a wide face at this coverage. Only a metal atom that is added, bare or in a complex, may bond to spectators, and not if one of its ligands is their like. Any other bond to one counts as another species, and so as another step. Whether such a layer would form, or last at a process's temperature, isn't tested here. Each reactant and product is at its lowest found, in a cell of its own with the whole layer. But Rh(MeCp)(chd)* was sought by landing the free molecule, so a lower form may lie behind a barrier. A path may pass through such a form, and the values still count from the given one.", "the_layer_alone_in_rev-vdW-DF2": {"copies_by_their_bonds": {"C to 1 Rh (×5)": 2}}, "search": "The learned potential PET-MAD began 64 scans, tried tops in 48 further arrangements of the spectators, and refined the lowest. DFT tried 2 of its lowest paths, and a lower one may exist. Moves between sites, of the spectators too, are taken to be faster than the step.", "known_errors": ["Against 15 barriers of small molecules on Ru, Rh, Ir and NiAl, derived from measurements (three are those of functionals that match molecular beams, one of them RPBE), the mean absolute error was 0.41 eV (46% of the mean size) in rev-vdW-DF2, 0.50 (55%) in r²SCAN+rVV10, 0.35 (39%) in optB88-vdW and 0.16 (18%) in RPBE. On average rev-vdW-DF2 put the 7 from the gas 0.56 eV (77%) too low, the 5 splittings on the surface 0.29 eV (31%) too low and the 3 recombinations 0.28 eV (22%) too high. In rev-vdW-DF2, 29 differences between them of over 0.2 eV (0.87 on average) were 58% off, and 86% had the right sign. So rev-vdW-DF2 missed our pass mark (0.2 eV and 25%, with differences under 50% off and 85% right in sign). RPBE met it. Trends between faces are barely tested. No measured case had a halogen, a precursor or a large ligand, or was on Mo or a silicide.", "In all 26 whole reactions that were checked against tabulated enthalpies (of metal halides, carbonyls and RuO₄), all four methods put the way from the gaseous precursor to the film too far uphill, by a mean 1.6 to 1.9 eV a molecule (47% to 57% of the mean size). Their spread doesn't show this error, and how it's shared among the steps is unknown.", "That check is of clean faces. Among spectators only two values were checked, water's binding among O on Ru and CO's barrier to burning among O on Rh (with 0.44 of a layer, against the measured 0.5), and the mean absolute error was 0.18 eV (20% of the mean size) in rev-vdW-DF2, 0.33 (37%) in r²SCAN+rVV10, 0.18 (21%) in optB88-vdW and 0.27 (30%) in RPBE. These are too few for a pass.", "A lower arrangement may exist. A fragment that is no step's reactant has seldom had such a start.", "Of 161 random states and tops on covered faces, a search twice as long from another seed found one lower by over 0.1 eV for 29 (18%), by 1.12 eV at most, and only a higher one for 25. It found one for 1 of the 2 that had none.", "In 14 random cases with no spin in the narrower cells, VASP's r²SCAN+rVV10 gave the saddles' heights over their two ends within 0.008 eV of this program's on average (1.0% of their mean size), and 0.04 eV at worst."], "outcome": "The top is a saddle that was converged on DFT's forces, with a negative curvature along its mode. DFT relaxations from its two sides gave the structures before and after it. Those could stop at 0.05 eV/Å, so either may be a shelf and no true minimum. The saddle's mode hardly changes the reacting Rh–C distance, so it's mainly another motion, such as a turn, a slide or an approach to the slab.", "top_above_the_reactants_eV": {"covered": {"rev-vdW-DF2": 1.35, "r²SCAN+rVV10": 1.39, "optB88-vdW": 1.38, "RPBE": 1.67, "range": "0.32 eV, 22% of their mean size (0.04 eV without RPBE)"}, "clean": {"rev-vdW-DF2": 0.96, "r²SCAN+rVV10": 1.06, "optB88-vdW": 0.94, "RPBE": 1.14}}, "top_above_the_free_molecule_eV": {"covered": {"rev-vdW-DF2": 0.35, "r²SCAN+rVV10": 0.06, "optB88-vdW": 0.25, "RPBE": 2.51, "range": "2.45 eV, 309% of their mean size (0.29 eV without RPBE)", "signs": "agree"}, "clean": {"rev-vdW-DF2": -0.39, "r²SCAN+rVV10": -0.67, "optB88-vdW": -0.43, "RPBE": 1.65}}, "rise_of_the_top_from_the_clean_face_eV": {"rev-vdW-DF2": 0.74, "r²SCAN+rVV10": 0.73, "optB88-vdW": 0.68, "RPBE": 0.86, "range": "0.18 eV, 24% of their mean size (0.06 eV without RPBE)", "signs": "agree"}, "rates": {"about": "By transition-state theory, at kT/h over the highest in free energy of the top and the two sides, with no tunnelling, diffusion or count of equivalent paths. Where two fragments meet, a constant is per site, and is to be multiplied by both coverages. The adsorbate's atoms vibrate harmonically on a rigid slab, with imaginary modes and those under 50 cm⁻¹ raised to that, which understates the entropy of what is loosely bound. They leave out the layer's own vibrations and the entropy of its arrangements. The products apart have no energy here, so no rise to them is counted.", "°C": [200, 300, 400], "forward": {"rev-vdW-DF2_zero_point_change_to_the_top_eV": -0.11, "rev-vdW-DF2_prefactor_over_the_top_at_300_°C_per_s": "8.3e+11", "log10_rate_constant_per_s": {"rev-vdW-DF2": [-1.3, 1.0, 2.6], "r²SCAN+rVV10": [-1.7, 0.7, 2.4], "optB88-vdW": [-1.6, 0.7, 2.4], "RPBE": [-4.8, -1.8, 0.2], "range": [3.5, 2.8, 2.4], "range_without_RPBE": [0.4, 0.3, 0.2]}}, "from_the_gas": {"about": "Of an ideal gas that is trapped at every collision, and then either leaves or takes this step, on 15 sites a nm². It assumes a free way to where the path begins, which may be a ready hole in the layer, so the real chance may be orders of magnitude lower.", "collisions_per_site_and_s_at_10_Pa": [5000.0, 4500.0, 4200.0], "log10_chance_per_collision_if_the_way_in_is_free": {"rev-vdW-DF2": [-7.9, -7.3, -6.9], "r²SCAN+rVV10": [-4.8, -4.7, -4.7], "optB88-vdW": [-6.8, -6.5, -6.1], "RPBE": [-30.9, -26.3, -23.1], "range": [26.1, 21.6, 18.4], "range_without_RPBE": [3.1, 2.6, 2.2]}}}, "in_rev-vdW-DF2": {"apart": {"Rh(MeCp)(chd)*": "C to 1 Rh (×2)"}, "along_the_path": {"before": {"eV_against_the_top_on_the_structures_mesh": -0.71, "parting_Rh1–C17_Å": 2.13, "bonded": "C to 1 Rh (×3)"}, "top": {"eV_against_the_top_on_the_structures_mesh": 0.0, "parting_Rh1–C17_Å": 2.11, "bonded": "C to 1 Rh (×4); H to 1 Rh"}, "after": {"eV_against_the_top_on_the_structures_mesh": -2.83, "parting_Rh1–C17_Å": 4.35, "bonded": "Rh to 3 Rh; C to 1 Rh (×4)"}}, "at_the_top": {"bonds_to_the_slab_Å": {"C15–Rh(s)": [2.14], "C17–Rh(s)": [2.54], "H18–Rh(s)": [1.94], "C19–Rh(s)": [2.15], "C27–Rh(s)": [2.19]}, "own_bonds_Å": {"Rh1–C6": 2.27, "C2–C6": 1.49, "Rh1–C7": 2.17, "C6–C7": 1.45, "Rh1–C9": 2.17, "C7–C9": 1.44, "Rh1–C11": 2.2, "C9–C11": 1.43, "Rh1–C13": 2.26, "C6–C13": 1.42, "C11–C13": 1.44, "Rh1–C15": 2.23, "Rh1–C17": 2.11, "C15–C17": 1.47, "C17–H18": 1.14, "C17–C19": 1.47, "C19–C21": 1.52, "C21–C24": 1.54, "C15–C27": 1.49, "C24–C27": 1.54}, "bader_charge_e": -0.14, "bader_charges_e": {"Rh1": 0.4, "C2": 0.05, "C6": -0.05, "C7": -0.09, "C9": -0.07, "C11": -0.1, "C13": -0.1, "C15": -0.23, "C17": -0.17, "C19": -0.08, "C21": 0.04, "C24": 0.03, "C27": -0.09}, "work_function_eV": {"the_layer_alone": 4.22, "with_it": 3.62}, "moment_of_the_cell_μB": 0.38, "wavenumbers_cm-1": "80i 26 33 55 65 69 108 122 141 147 166 181 213 289 293 320 325 346 366 401 447 504 509 515 535 588 608 746 756 773 781 792 797 820 840 860 865 890 905 955 959 975 986 998 1010 1024 1031 1036 1051 1115 1167 1178 1204 1206 1217 1231 1278 1295 1306 1313 1325 1343 1361 1366 1401 1415 1431 1437 1468 2480 2699 2849 2859 2880 2906 2929 2947 2952 2994 3031 3104 3126 3133 3146", "to_the_nearest_spectators_Å": ["H5–H(l) 2.23", "C24–H(l) 2.42"], "structure_Å": "Rh1 0.00 0.00 3.84; C2 1.11 2.91 5.19; H3 0.15 3.27 5.56; H4 1.91 3.32 5.84; H5 1.27 3.33 4.18; C6 1.16 1.42 5.17; C7 2.02 0.60 4.34; H8 2.72 0.97 3.58; C9 1.84 -0.78 4.70; H10 2.36 -1.63 4.27; C11 0.82 -0.82 5.71; H12 0.43 -1.72 6.19; C13 0.42 0.53 6.00; H14 -0.34 0.83 6.72; C15 -0.96 0.42 1.88; H16 -0.29 1.29 2.14; C17 -0.40 -0.94 1.99; H18 0.69 -1.14 1.72; C19 -1.37 -2.04 1.90; H20 -0.89 -3.03 2.01; C21 -2.58 -1.90 2.81; H22 -2.24 -2.11 3.85; H23 -3.32 -2.67 2.56; C24 -3.23 -0.51 2.76; H25 -4.23 -0.60 2.30; H26 -3.41 -0.16 3.79; C27 -2.44 0.58 2.01; H28 -2.67 1.59 2.38; Rh(s) -0.55 0.89 -0.17; Rh(s) 0.81 -1.44 -0.19; Rh(s) -1.90 -1.56 -0.12; Rh(s) -3.19 0.84 -0.03; H(l) 2.19 4.20 2.35; H(l) -4.59 1.47 3.11"}}, "notes": ["On the clean face, the saddle's mode hardly changes the reacting Rh–C distance, so it's mainly another motion, such as a turn, a slide or an approach to the slab.", "In RPBE the reactant lies above the free molecule at this structure, so barriers and rates from that state mean little there."], "doubts": ["Some of these results are doubtful; see the notes after them."], "notes_on_the_results": {"doubts": ["The top has a moment, but r²SCAN+rVV10 would make the whole slab a magnet. So that method ran without spin, and its energy includes rev-vdW-DF2's change with spin, of -0.01 eV.", "The clean face's top has a moment, but r²SCAN+rVV10 would make the whole slab a magnet. So that method ran without spin, and its energy includes rev-vdW-DF2's change with spin, of -0.02 eV."]}, "run_times": ["a search for a fragment's layers with the learned potential PET-MAD (191 atoms): 3,828 s on 16 vCPUs (AMD EPYC).", "anneals by molecular dynamics, and relaxations with a learned potential, and not DFT (126 atoms): 107 s on one shared H100.", "relaxations with a learned potential, and not DFT (126 atoms): 1 s on one shared H100.", "rev-vdW-DF2 relaxation of a slab in our DFT code, 4 runs (126 atoms): 284 to 371 s each on 16 vCPUs (AMD EPYC).", "a run of our DFT code that needed more memory (126 atoms): 656 s on 16 vCPUs (AMD EPYC).", "rev-vdW-DF2 single point on a slab in our DFT code, with a search for lower electronic states (126 atoms): 699 s on 32 vCPUs (AMD EPYC).", "a search for a fragment's poses with the learned potential PET-MAD (128 atoms): 1,132 s on 16 vCPUs (AMD EPYC).", "a search for a step's saddles with the learned potential PET-MAD, 2 runs (128 to 154 atoms): 8,528 to 11,138 s each on 16 vCPUs (AMD EPYC, Intel Xeon).", "a search for a fragment's poses among spectators with the learned potential PET-MAD (154 atoms): 719 s on 16 vCPUs (AMD EPYC).", "rev-vdW-DF2 search for a saddle and its ends in our DFT code, with the learned potential PET-MAD choosing the steps (154 atoms): 17,906 s on 16 vCPUs (Intel Xeon).", "r²SCAN+rVV10 single point on a slab in our DFT code, with a search for lower electronic states, 2 runs (126 to 154 atoms): 664 to 1,033 s each on 16 vCPUs (AMD EPYC, Intel Xeon).", "optB88-vdW single point on a slab in our DFT code, with a search for lower electronic states (126 atoms): 189 s on 16 vCPUs (AMD EPYC).", "RPBE single point on a slab in our DFT code, with a search for lower electronic states (126 atoms): 133 s on 16 vCPUs (AMD EPYC).", "rev-vdW-DF2 single point on a slab in our DFT code, with a search for lower electronic states, 3 runs (126 to 154 atoms): 154 to 1,364 s each on 16 vCPUs (AMD EPYC, Intel Xeon).", "optB88-vdW single point on a slab in our DFT code, with a search for lower electronic states (154 atoms): 385 s on 32 vCPUs (AMD EPYC).", "RPBE single point on a slab in our DFT code, with a search for lower electronic states (154 atoms): 510 s on 32 vCPUs (AMD EPYC).", "rev-vdW-DF2 force constants of an adsorbate by finite differences in our DFT code, 5 runs (154 atoms): 1,285 to 2,852 s each on 16 vCPUs (AMD EPYC, Intel Xeon)."]}